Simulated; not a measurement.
{"formula": "CeRu4B4", "space_group": "I4_1/acd", "property": "plasma frequency and Fermi velocity", "method": {"name": "r²SCAN", "program": "The DFT code and BoltzTraP2 26.3.1", "known_error": "In our tests on 28 metals, its plasma frequencies missed the measured ones by 13% in the median and were mostly too high, most of all in the magnets Fe and FeSn, at 1.7 and 2.6 times the measured."}, "notes": ["BoltzTraP2 interpolated the bands from 148 irreducible k-points. The sums over the Fermi surface are at 300 K, without spin–orbit coupling. The plasma frequency is Drude's, unscreened. All electrons are taken to have one mean free path λ, which isn't calculated. Correlations that make electrons heavier are left out.", "Where Ce's 4f states lie at the Fermi level, their correlation can make the real velocity and plasma frequency far lower.", "The remaining notes are on the crystal's structure and ground state.", "r²SCAN leaves the 4f electron of trivalent Ce at the Fermi level, which can make an insulator a metal. A partly filled 4f shell has several states in r²SCAN, and a calculation can end in one that is up to 0.1 eV per atom above the lowest."], "values": {"plasma_frequency_eV": 1.16, "rms_fermi_velocity_1e5_m_per_s": 2.08, "resistivity_times_mean_free_path_1e-16_ohm_m2": 91.1, "lowest_plasma_frequency_eV": 1.04, "highest_plasma_frequency_eV": 1.38, "resistivity_times_mean_free_path_along_best_axis_1e-16_ohm_m2": 81.8, "resistivity_times_mean_free_path_along_worst_axis_1e-16_ohm_m2": 96.7}, "structure": {"origin_choice": 2, "cell": {"a": 7.469, "c": 15.098}, "sites": [["Ce", "8b", 0, 0.25, 0.125], ["Ru", "32g", 0.1141, 0.1017, 0.4361], ["B", "32g", 0.144, 0.083, 0.2929]], "relaxed_in": "r²SCAN", "starting_structure": "a calculated one from the Materials Project"}, "ground_state": {"method": "r²SCAN", "program": "dft", "energy_above_hull_meV_per_atom": 0, "magnetic_order": "none"}, "notes_on_the_results": {"notes": ["The plasma frequency is 1.04 eV in the ab plane and 1.38 along c, with a root mean square of 1.16. On their own k-mesh, these sums have 0.14 states per eV and atom at the Fermi level.", "The resistivity times λ is 96.7 × 10⁻¹⁶ Ω m² in the ab plane and 81.8 along c, with a harmonic mean of 91.1."]}, "run_times": {"this_property": ["r²SCAN single point with band energies, 5 runs (36 atoms, 147 k-points): from 18 s (bands at 27 k-points) to 3.4 min (bands at 320 k-points) on 16 vCPUs, summing to 6.8 min.", "BoltzTraP2, band interpolation and Boltzmann transport, 3 runs (36 atoms, 13 bands): from 3 s (27 irreducible k-points) to 4 s (148 irreducible k-points) on 4 vCPUs (AMD EPYC), summing to 11 s.", "Together these used 1.8 vCPU-hours."]}}